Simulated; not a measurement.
{"formula": "Rb3Tl4Cl8", "space_group": "C2/m", "property": "refractive index and optical absorption", "method": {"name": "r²SCAN+rVV10 by independent particles, moved to HSE06's gap, without excitons, local fields, phonons or spin–orbit coupling", "program": "dft", "known_error": "We have no test on magnets, and in our tests on 54 other crystals with direct gaps over 1.2 eV, it missed the refractive index measured below the gap by 3% on average."}, "notes": ["The onsets share the error of HSE06's gap. We have no test on such magnets, and in our tests on 44 magnetic insulators of 3d metals HSE06 missed the measured gap by 0.7 eV on average.", "The remaining notes are on the crystal's structure and ground state.", "r²SCAN+rVV10 can choose the wrong magnetic order, or give one to a crystal that really has none."], "caution": "Some of these results are doubtful; see the notes after them.", "values": {"refractive_index_at_long_wavelengths": 1.86, "electronic_permittivity": 3.47, "refractive_index_at_589_nm": 1.86, "refractive_index_at_589_nm_by_polarisation": {"along c": 1.78, "perpendicular to the bc plane": 1.89, "along b": 1.89}, "birefringence_at_long_wavelengths": 0.043, "birefringence_at_589_nm": 0.111, "abbe_number": null, "onset_of_direct_absorption_at_1_per_μm_eV": 1.02, "onset_above_band_gap_eV": 0.07, "onset_of_direct_absorption_at_10_per_μm_eV": 4.0, "direct_absorption_at_589_nm_per_μm": 1.3, "efficiency_of_an_ideal_solar_cell_0.5_μm_thick_by_direct_absorption_percent": 6.0}, "structure": {"cell": {"a": 12.821, "b": 12.836, "c": 9.004, "beta": 134.54}, "sites": [["Rb", "2a", 0, 0, 0], ["Rb", "4f", 0.25, 0.25, 0.5], ["Tl", "2b", 0, 0.5, 0], ["Tl", "2d", 0, 0.5, 0.5], ["Tl", "4e", 0.25, 0.25, 0], ["Cl", "4g", 0, 0.2515, 0], ["Cl", "4h", 0, 0.2771, 0.5], ["Cl", "4i", 0.2776, 0, 0.0525], ["Cl", "4i", 0.2802, 0, 0.5038]], "relaxed_in": "r²SCAN+rVV10", "starting_structure": "a calculated one from the Alexandria database"}, "ground_state": {"method": "r²SCAN+rVV10", "program": "dft", "energy_above_hull_meV_per_atom": 79, "magnetic_order": "antiferromagnetic"}, "notes_on_the_results": {"notes": ["Every transition is moved up by 0.55 eV, which makes the least direct gap 1.02 eV, as in HSE06. The band gap in HSE06 is 0.95 eV, and without phonons nothing is absorbed between the two.", "The transition across r²SCAN+rVV10's least direct gap is weak: its Kane energy 2|p|²/m is 0.05 eV, as a mean over polarisations. No transition at that point up to 3.0 eV higher has a mean Kane energy of 1 eV.", "Up to 8 eV, the mean ε₂, smoothed by 0.1 eV, has 5 peaks, of which the lowest in energy and the most prominent are 0.17 at 2.1 eV, 0.75 at 3.6 eV, 2.4 at 4.1 eV and 4.5 at 6.3 eV.", "Light of 589 nm lies above the direct gap, so the index there is the real part of a complex one, which we haven't tested and which can change fast with the wavelength. The mean index rises by 0.0386 from 656 to 486 nm, for an Abbe number of 22.2, which doesn't count, since the crystal absorbs at or near those wavelengths.", "Sunlight (AM1.5G) offers 51.1 mA/cm² above the band gap of 0.95 eV, of which a film 500 nm thick on a mirror, with no reflection at its front, absorbs 10.6 by direct transitions. With only the radiative loss of a perfect absorber with that gap, a film's efficiency would be 6.0%. That is as uncertain as the absorption near the edge.", "The shift exceeds the gap that it corrects, so the strength of the absorption near the edge is uncertain. Where that absorption is strong, the index is uncertain too, even at long wavelengths. In a magnet one shift for all transitions is crude, and those within an ion's own shell, which colour many such crystals, are missing. If p, d or f levels of Tl form a band edge, spin–orbit coupling mixes them, which can brighten a weak or forbidden transition, though not one that parity forbids.", "The remaining notes are on the crystal's structure and ground state.", "The ground state's band edges weren't searched for again with spin–orbit coupling, so its gap with that may be too wide.", "In r²SCAN+rVV10, a gap as narrow as this crystal's is often half the real one, or less."]}, "run_times": {"this_property": ["HSE06 single point with band energies (30 atoms, 4 k-points, bands at 4 k-points, spin-polarised): 68 s on 32 vCPUs (Intel Xeon).", "r²SCAN+rVV10 single point with independent-particle optics (30 atoms, 32 k-points, 314 bands, k·p interpolation between the k-points, spin-polarised): 2.5 min on 16 vCPUs (Intel Xeon).", "r²SCAN+rVV10 single point with independent-particle optics (30 atoms, 32 k-points, 1 k-point for the optics, 40 empty bands, spin-polarised): 2.4 min on 16 vCPUs (Intel Xeon).", "Together these used 1.9 vCPU-hours."]}}